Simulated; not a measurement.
{"formula": "Rb2BaPbSb2", "space_group": "Pmc2_1", "property": "electric field gradients and quadrupole couplings", "method": {"name": "r²SCAN+rVV10", "program": "dft", "known_error": "In our tests on 74 crystals, 83 quadrupole couplings of various elements lay typically 10% from the measured ones, and within 25% four times in five, though small ones can be far off."}, "notes": ["The gradients are for atoms at rest. Vzz is the tensor's principal value of largest size. A coupling is the size of eQVzz/h, for the isotope's tabulated quadrupole moment Q (Stone, IAEA, INDC(NDS)-0833, 2021). A site's number counts its element's sites in the structure's order.", "Spin–orbit coupling is left out, which can move the gradients at and beside Pb and Sb. In our tests it moved some heavy elements' by next to nothing, and Bi's in Bi₂Se₃ by over half.", "We haven't compared a gradient at Pb with measurement, so the known error doesn't cover it.", "The remaining notes are on the crystal's structure and ground state.", "The ground state's two gaps alone don't show whether spin–orbit coupling has inverted the bands.", "Without spin–orbit coupling, the gap in r²SCAN+rVV10 of a compound of Pb, Bi or Po can be far wider than the real one, as it is in PbTe and Bi₂Te₃.", "With spin–orbit coupling a gap in r²SCAN+rVV10 is usually too narrow, unless the bands are inverted, so it needn't be nearer the real one than the gap without."], "structure": {"cell": {"a": 4.864, "b": 10.181, "c": 9.743}, "sites": [["Rb", "2a", 0, 0.1922, 0], ["Rb", "2b", 0.5, 0.0847, 0.3184], ["Ba", "2a", 0, 0.439, 0.4212], ["Pb", "2b", 0.5, 0.2934, 0.7351], ["Sb", "2a", 0, 0.1507, 0.6006], ["Sb", "2b", 0.5, 0.4271, 0.1436]], "relaxed_in": "r²SCAN+rVV10", "starting_structure": "a calculated one from the Alexandria database"}, "values": {"sites": {"Rb1": {"Vzz_1e21_V_per_m2": -3.03, "asymmetry": 0.02, "isotope": "87Rb", "quadrupole_coupling_size_MHz": 9.79, "highest_NQR_line_MHz": 4.9}, "Rb2": {"Vzz_1e21_V_per_m2": 3.88, "asymmetry": 0.55, "isotope": "87Rb", "quadrupole_coupling_size_MHz": 12.5, "highest_NQR_line_MHz": 6.56}, "Ba": {"Vzz_1e21_V_per_m2": 11.3, "asymmetry": 0.15, "isotope": "137Ba", "quadrupole_coupling_size_MHz": 64.6, "highest_NQR_line_MHz": 32.4}, "Pb": {"Vzz_1e21_V_per_m2": -21.4, "asymmetry": 0.1}, "Sb1": {"Vzz_1e21_V_per_m2": -23.1, "asymmetry": 0.66, "Vzz_axis": "at 89° to its shortest bond (to Pb)", "isotope": "121Sb", "quadrupole_coupling_size_MHz": 303, "highest_NQR_line_MHz": 84.8}, "Sb2": {"Vzz_1e21_V_per_m2": 30.3, "asymmetry": 0.21, "Vzz_axis": "towards a neighbouring Pb", "isotope": "121Sb", "quadrupole_coupling_size_MHz": 398, "highest_NQR_line_MHz": 118}}}, "ground_state": {"method": "r²SCAN+rVV10", "program": "dft", "energy_above_hull_meV_per_atom": 0, "magnetic_order": "none"}, "notes_on_the_results": {"notes": ["By Löwdin's projections, Sb1's p orbital along the axis of Vzz holds 1.56 electrons, and the two across it 1.24 each on average; Sb2's p orbital along the axis of Vzz holds 1.12 electrons, and the two across it 1.45 each on average. These counts move charge from anions to cations, so they compare only between sites with like neighbours, and to about 0.03 electron. In our tests such counts followed large changes of a gradient, but not always those of about 10%."]}, "run_times": {"this_property": ["r²SCAN+rVV10 single point with electric field gradients (12 atoms, 84 k-points): 97 s on 4 vCPUs (Intel Xeon).", "r²SCAN+rVV10 single point (12 atoms, 84 k-points): 2.2 min on 4 vCPUs (Intel Xeon).", "Together these used 15 vCPU-minutes."]}}